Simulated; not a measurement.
{"formula": "Ag6W3O8(TeO3)4", "space_group": "C2/c", "property": "band gap", "method": {"name": "HSE06, without phonons or spin–orbit coupling, but for the values that name the coupling", "program": "dft", "known_error": "In our tests on 25 oxides of early transition metals to which it gave 2 to 4 eV, HSE06 missed the measured gap, mostly an edge of absorption, by 0.4 eV on average, and was usually too wide."}, "notes": ["HSE06's band edges were sought on its k-mesh, at points where the ground state's bands lie at or near their edges, and where its own levels pointed to a narrower gap. So a place that symmetry doesn't fix is usually taken from those bands, and is only rough.", "The change that spin–orbit coupling makes to the gap is from HSE06 made self-consistent with it.", "HSE06's band edges weren't searched for again with the coupling, so its gap with that may really be narrower.", "Coordinates of k are in the reciprocal axes of the conventional cell."], "caution": "The crystal's structure or ground state is in some doubt; see the notes after the results.", "values": {"band_gap_eV": 3.89, "gap_type": "indirect, but nearly direct", "valence_top_at": "near k = (0, 0.15, 0)", "conduction_bottom_at": "zone-boundary point k = (0.5, 0.5, −0.5)", "least_direct_gap_eV": 3.92, "least_direct_gap_at": "near k = (0, 0.15, 0)", "band_gap_with_spin_orbit_eV": 3.79, "gap_type_with_spin_orbit": "indirect", "least_direct_gap_with_spin_orbit_eV": 3.83}, "structure": {"cell": {"a": 29.822, "b": 6.733, "c": 9.532, "beta": 91.77}, "sites": [["Ag", "8f", 0.0289, 0.1014, 0.4054], ["Ag", "8f", 0.1062, 0.15, 0.7025], ["Ag", "8f", 0.1846, 0.1819, 0.9814], ["W", "4e", 0, 0.5645, 0.25], ["W", "8f", 0.1648, 0.3074, 0.344], ["Te", "8f", 0.08, 0.3584, 0.037], ["Te", "8f", 0.2293, 0.3687, 0.6455], ["O", "8f", 0.0296, 0.3053, 0.1482], ["O", "8f", 0.0329, 0.2726, 0.6518], ["O", "8f", 0.0463, 0.4968, 0.8893], ["O", "8f", 0.0828, 0.1156, 0.9465], ["O", "8f", 0.1248, 0.1861, 0.2304], ["O", "8f", 0.1473, 0.4392, 0.8369], ["O", "8f", 0.1499, 0.2374, 0.5163], ["O", "8f", 0.2075, 0.367, 0.1743], ["O", "8f", 0.2091, 0.0567, 0.336], ["O", "8f", 0.2278, 0.4119, 0.4474]], "relaxed_in": "r²SCAN", "starting_structure": "a measured one from the Crystallography Open Database"}, "ground_state": {"method": "r²SCAN", "program": "dft", "energy_above_hull_meV_per_atom": 10, "band_gap_eV": 2.8, "band_gap_with_spin_orbit_eV": 2.69, "magnetic_order": "none"}, "notes_on_the_results": {"notes": ["The remaining notes are on the crystal's structure and ground state.", "The ground state's band edges weren't searched for again with spin–orbit coupling, so its gap with that may be too wide."]}, "run_times": {"this_property": ["HSE06 single point with band energies, 2 runs (66 atoms, 6 k-points): 54 s (bands at 3 k-points) and 99 s (bands at 8 k-points) on 32 vCPUs (AMD EPYC).", "HSE06+SOC single point with band energies (66 atoms, 6 k-points, bands at 3 k-points): 9.6 min on 32 vCPUs (AMD EPYC).", "Together these used 6.5 vCPU-hours."]}}